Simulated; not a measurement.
{"formula": "Na2CeCuCl8", "space_group": "P-1", "property": "magnetic ground state among collinear orders", "method": {"name": "r²SCAN+rVV10", "program": "dft", "known_error": "On insulators without a U in our tests, it told rightly whether a magnet has a net moment or is an antiferromagnet in 124 of 135, missed measured ordered moments by 0.4 μB on average, and gave an order to 9 of 22 that really have none. Its competing phases and elements may have used any of our builds. Put on one zero, their energies agreed within 0.13 meV per atom in nine of ten, but about one magnetic run in fifty ended in another state."}, "notes": ["The moments are spins alone, and a site's is that within a sphere whose radius is about 0.4 of its atom's shortest bond.", "A label such as Cl1 counts that element's sites, in the structure's order.", "r²SCAN binds monovalent Cu in halides too weakly against divalent Cu and the metal, by 0.3 to 0.5 eV for each Cu atom in our tests against measurement. So it makes the real CuCl, CuBr and CuI unstable, and halides with less Cu too stable.", "Without a U, the gap in r²SCAN+rVV10 of a compound with moments on an open d shell can be several times too narrow."], "caution": "Some of these results are doubtful; see the notes after them.", "values": {"magnetic_order": "antiferromagnetic", "kind_of_order_is_decided_in_this_method": true, "net_moment_μB_per_formula_unit": 0.0, "site_moments_μB": {"Cu": [0.59, -0.59], "Cl1": [0.08, -0.08], "Cl2": [0.07, -0.07]}, "list_of_orders": [{"order": "the ground state's order (spins opposed in all of the Cu–Cu pairs at 6.10 Å, none at 6.32 Å and none at 7.89 Å)", "energy_meV_per_magnetic_atom": -1.2}, {"order": "spins opposed in none of the Cu–Cu pairs at 6.10 Å, all at 6.32 Å and none at 7.89 Å", "energy_meV_per_magnetic_atom": -1.2}, {"order": "spins opposed in none of the Cu–Cu pairs at 6.10 Å, all at 6.32 Å and all at 7.89 Å", "energy_meV_per_magnetic_atom": -0.8}, {"order": "spins opposed in all of the Cu–Cu pairs at 6.10 Å, none at 6.32 Å and all at 7.89 Å", "energy_meV_per_magnetic_atom": -0.8}, {"order": "parallel spins", "energy_meV_per_magnetic_atom": 0}]}, "structure": {"cell": {"a": 6.104, "b": 6.32, "c": 7.888, "alpha": 86.11, "beta": 85.85, "gamma": 85.48}, "sites": [["Na", "2i", 0.483, 0.48, 0.2726], ["Ce", "1a", 0, 0, 0], ["Cu", "1b", 0, 0, 0.5], ["Cl", "2i", 0.2119, 0.1348, 0.2596], ["Cl", "2i", 0.2215, 0.6988, 0.5069], ["Cl", "2i", 0.2528, 0.6494, 0.0039], ["Cl", "2i", 0.2579, 0.1642, 0.7593]], "relaxed_in": "r²SCAN+rVV10", "starting_structure": "a calculated one from the Alexandria database"}, "ground_state": {"method": "r²SCAN+rVV10", "program": "dft", "energy_above_hull_meV_per_atom": 53}, "notes_on_the_results": {"notes": ["By their coarse meshes of k-points, the list's energies can be several meV off.", "Spins are opposed in all of the Cu–Cu pairs at 6.10 Å and in none at 6.32 Å. The spins form alternating (100) layers, 6.1 Å apart. With its spins parallel, the net moment is 1.00 μB per formula unit, which counts the spin outside the spheres too.", "This is the lowest state found from 13 collinear starts. The list's distances and energies, per Cu, are from rougher runs with fewer k-points, on the structure relaxed from parallel spins. With the full k-points, and relaxed only where that promised a gain, this state lies 1.2 meV per Cu below parallel spins. Relaxing this order promised next to no gain, so its structure is the one to which the parallel start relaxed. The list leaves out further states, from +0.1 up."]}}